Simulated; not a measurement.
{"formula": "Mn5Ir", "space_group": "Amm2", "property": "Mössbauer parameters", "of": {"nucleus": "193Ir"}, "method": {"name": "r²SCAN", "program": "dft", "known_error": "These runs use the DFT code's usual PAW data, as the ground state did."}, "notes": ["The hyperfine field rests on the calculated magnetic order, leaves out its orbital and dipolar parts, which can be as large, and isn't given as a value. It has hardly been tested at this nucleus, and may be several times off.", "Spin–orbit coupling is left out, which can move the gradients at and beside Ir. In our tests it moved some heavy elements' by next to nothing, and Bi's in Bi₂Se₃ by over half.", "The gradients are those of the magnetic state, whose order, uneven filling of the orbitals or slight distortion can give a site a gradient or an asymmetry that the structure's symmetry forbids.", "The remaining notes are on the crystal's structure and ground state.", "A non-collinear magnetic order, of which none was calculated, may be lower.", "r²SCAN can give a metal moments that are too large, or that the real one lacks, and can choose the wrong order.", "r²SCAN's large moments on Mn made several metals' volumes over 5% too large in our tests."], "caution": "The crystal's structure or ground state is in some doubt; see the notes after the results.", "values": {"sites": {"Ir": {"isomer_shift_mm_per_s": 0.95, "quadrupole_splitting_mm_per_s": 1.75, "Vzz_1e21_V_per_m2": 11.3, "asymmetry": 0.02, "Vzz_axis": "along b (towards a neighbouring Mn)", "contact_hyperfine_field_T": null}}}, "structure": {"cell": {"a": 4.429, "b": 8.331, "c": 4.619}, "sites": [["Mn", "2a", 0, 0, 0], ["Mn", "4d", 0, 0.1651, 0.4677], ["Mn", "4e", 0.5, 0.1701, 0.8465], ["Ir", "2b", 0.5, 0, 0.3502]], "relaxed_in": "r²SCAN", "starting_structure": "a calculated one from the Alexandria database"}, "ground_state": {"method": "r²SCAN", "program": "dft", "energy_above_hull_meV_per_atom": 29, "magnetic_order": "antiferromagnetic"}, "notes_on_the_results": {"notes": ["The parameters are for atoms at rest. Velocities are for the γ ray of 73 keV. The splitting has the sign of eQVzz, for the ground level's tabulated quadrupole moment Q of +751 mb (Stone, IAEA, INDC(NDS)-0833, 2021).", "At Ir the calculation gives a contact hyperfine field of size 129.1 T.", "By Löwdin's projections in the DFT code, Ir's d orbitals hold 8.24 electrons, and dxy + dx²−y² − (dxz + dyz)/2 − dz² is +0.04, with z along the axis of Vzz. These counts move charge from anions to cations, so they compare only between sites with like neighbours, and to about 0.03 electron. A positive imbalance makes Vzz more positive, but uneven p orbitals, which aren't counted, often outweigh it.", "The isomer shift is against Ir metal, from the density at the nucleus by a straight line that is fitted to the measured shifts of 7 sites. So few sites make the known error itself unsure, and five of them are complex ions, which we calculated in salts of our own choice.", "The remaining notes are on the crystal's structure and ground state.", "The crystal's relaxation began in space group P-62m with 6 atoms in the primitive cell, and didn't keep that symmetry.", "Another structure of this formula, one from Alexandria in space group Cmmm, lies 17 meV per atom below the crystal."]}, "run_times": {"this_property": ["r²SCAN single point with electric field gradients (12 atoms, 1,100 k-points, spin-polarised): 1.9 min on 16 vCPUs (Intel Xeon).", "r²SCAN single point with electric field gradients on a coarser k-mesh as a check (12 atoms, 540 k-points, spin-polarised): 2.5 min on 4 vCPUs (Intel Xeon).", "r²SCAN single point (12 atoms, 600 k-points, spin-polarised): 51 s on 16 vCPUs (AMD EPYC).", "Together these used 54 vCPU-minutes."]}}